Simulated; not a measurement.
{"formula": "K3NaCo2Cl8", "space_group": "P-3m1", "property": "effective masses", "method": {"name": "r²SCAN+U+rVV10 without spin–orbit coupling or phonons, as the bare bands' conductivity masses, averaged over each edge's carriers at 300 K", "program": "The DFT code and BoltzTraP2 26.3.1"}, "notes": ["A carrier's mass is the harmonic mean over directions.", "The distance to the next band is the least at one k-point, among the states within 0.1 eV of the edge.", "The masses are averaged over magnetic domains.", "The moments are held in their order, which a real crystal may have lost at 300 K. Another order, even of nearly the same energy, can halve or double a heavy mass.", "These masses can depend strongly on the U, and with the same U two codes differed by a quarter in one of our tests. Real carriers in such a crystal may hop as small polarons, which are left out.", "The remaining notes are on the crystal's structure and ground state.", "In our tests on five chlorides and bromides, the gap in r²SCAN with a U was up to 1.5 eV too narrow.", "r²SCAN+U+rVV10 can choose the wrong magnetic order, or give one to a crystal that really has none."], "caution": "Some of these results are doubtful; see the notes after them.", "values": {"electron_mass_mₑ": 26, "electron_masses_by_direction_mₑ": {"in the ab plane": 38, "along c": 16}, "electron_density_of_states_mass_mₑ": 9.2, "effective_density_of_conduction_states_at_300_K_per_cm3": 7e+20, "distance_to_the_next_conduction_band_of_its_spin_eV": 0.05, "hole_mass_mₑ": 22, "hole_masses_by_direction_mₑ": {"in the ab plane": 17, "along c": 46}, "hole_density_of_states_mass_mₑ": 12, "effective_density_of_valence_states_at_300_K_per_cm3": 1e+21, "distance_to_the_next_valence_band_of_its_spin_eV": 0.0}, "structure": {"cell": {"a": 7.102, "c": 8.792}, "sites": [["K", "1a", 0, 0, 0], ["K", "2d", "1/3", "2/3", 0.3912], ["Na", "1b", 0, 0, 0.5], ["Co", "2d", "1/3", "2/3", 0.8045], ["Cl", "2d", "1/3", "2/3", 0.0565], ["Cl", "6i", 0.1666, 0.8334, 0.6933]], "relaxed_in": "r²SCAN+U+rVV10 (U = 2.3 eV on Co)", "starting_structure": "a calculated one from the Alexandria database"}, "ground_state": {"method": "r²SCAN+U+rVV10", "program": "dft", "energy_above_hull_meV_per_atom": 53, "magnetic_order": "antiferromagnetic"}, "notes_on_the_results": {"notes": ["The magnetic cell is twice as large as the crystal's primitive cell. That folds the bands, so the next band can be the same one, brought from another wavevector.", "A check of the slopes at some points suggests that the interpolation makes the holes about 9% too heavy."], "on_the_method": {"known_error": "We have no test on magnets or on bands as narrow as its electrons' and holes', whose masses depend strongly on the functional and the U, and whose real carriers often hop as small polarons."}}, "run_times": {"this_property": ["r²SCAN+U+rVV10 single point with band energies, 6 runs (28 atoms, 72 k-points, spin-polarised): from 67 s (bands at 26 k-points) to 3.2 min (bands at 160 k-points) on 16 vCPUs (Intel Xeon), summing to 16 min.", "BoltzTraP2, band interpolation and Boltzmann transport (28 atoms, 28 bands, 119 irreducible k-points): 6 s on 4 vCPUs (AMD EPYC).", "Together these used 4.3 vCPU-hours."]}}